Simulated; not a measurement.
{"formula": "C16H12FeN8", "space_group": "C2/c", "property": "band gap", "method": {"name": "HSE06, without phonons or spin–orbit coupling, but for the values that name the coupling", "program": "dft", "known_error": "In our tests on eight compounds of Cr, Fe, Co or Ni without moments, HSE06's gap was always wider than the measured one, by 0.5 to 2.3 eV, about as much as it lay above plain r²SCAN's."}, "notes": ["If this gap lies between the filled and the empty d levels of Fe, HSE06 may overstate it, since in pyrite it sets such levels over 1 eV farther apart than GW does (Zhang and Jiang, 2021, Front. Chem. 9, 747972).", "HSE06's band edges were sought on its k-mesh, at points where the ground state's bands lie at or near their edges, and where its own levels pointed to a narrower gap. So a place that symmetry doesn't fix is usually taken from those bands, and is only rough.", "Coordinates of k are in the reciprocal axes of the conventional cell."], "caution": "The crystal's structure or ground state is in some doubt; see the notes after the results.", "structure": {"cell": {"a": 7.905, "b": 15.961, "c": 12.684, "beta": 97.89}, "sites": [["Fe", "4e", 0, 0.1052, 0.25], ["C", "8f", 0.024, 0.2544, 0.5767], ["C", "8f", 0.0754, 0.2744, 0.2232], ["C", "8f", 0.1337, 0.2414, 0.8729], ["C", "8f", 0.1552, 0.346, 0.1912], ["C", "8f", 0.1986, 0.1617, 0.8566], ["C", "8f", 0.2227, 0.3098, 0.8407], ["C", "8f", 0.196, 0.0209, 0.6313], ["C", "8f", 0.1962, 0.0826, 0.473], ["N", "8f", 0.1352, 0.1968, 0.2054], ["N", "8f", 0.1388, 0.0204, 0.1936], ["N", "8f", 0.2274, 0.4328, 0.4317], ["N", "8f", 0.1375, 0.1006, 0.3867], ["H", "8f", 0.0102, 0.227, 0.497], ["H", "8f", 0.0527, 0.3207, 0.5705], ["H", "8f", 0.1025, 0.4071, 0.2032], ["H", "8f", 0.1343, 0.106, 0.88], ["H", "8f", 0.134, 0.2239, 0.6229], ["H", "8f", 0.1788, 0.3729, 0.8522]], "relaxed_in": "r²SCAN+rVV10", "starting_structure": "a measured one from the Crystallography Open Database"}, "values": {"band_gap_eV": 2.73, "gap_type": "direct", "valence_top_at": "near k = (0.45, 0.03, −0.32)", "conduction_bottom_at": "near k = (0.45, 0.03, −0.32)", "least_direct_gap_eV": 2.73, "band_gap_with_spin_orbit_eV": 2.73}, "ground_state": {"method": "r²SCAN+rVV10", "program": "dft", "energy_above_hull_meV_per_atom": 224, "band_gap_eV": 1.51, "magnetic_order": "none"}, "notes_on_the_results": {"notes": ["Spin–orbit coupling doesn't change the gap in r²SCAN on this structure, and so is taken not to change HSE06's.", "The remaining notes are on the crystal's structure and ground state.", "The crystal's relaxation moved far from the starting structure.", "Its volume ends 5% smaller and its cell's c ends 7% shorter than in the measured structure from which it began. The calculation leaves out thermal and zero-point expansion.", "An atom of Fe has a shortest bond of 1.92 Å, against 2.13 in the starting structure. So it may have ended in a lower spin state than the real crystal's, and then the structure, moments and gap aren't the real one's."]}, "run_times": {"this_property": ["HSE06 single point with band energies (74 atoms, 12 k-points, bands at 6 k-points): 43 s on 32 vCPUs (AMD EPYC).", "r²SCAN single point, 2 runs (74 atoms): 11 s (12 k-points) and 18 s (60 k-points) on 16 vCPUs (AMD EPYC).", "r²SCAN single point with band energies, 3 runs (74 atoms, 12 k-points): from 22 s (bands at 47 k-points) to 27 s (bands at 54 k-points) on 16 vCPUs (AMD EPYC), summing to 75 s.", "r²SCAN+SOC single point with band energies (74 atoms, 12 k-points, with a search for the band edges over many further k-points): 46 s on 16 vCPUs (AMD EPYC).", "Together these used 63 vCPU-minutes.", "Of these, the runs added for a study of the band edges with spin–orbit coupling (methods run: r²SCAN, r²SCAN+SOC) used 40 vCPU-minutes.", "A calculation may also rest on runs that weren't added for it."]}}